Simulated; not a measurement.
{"formula": "Mg5AgIn4", "space_group": "P4/mmm", "property": "surface energy and work function", "of": {"face": "(0 0 1)", "terminations": ["Mg, with In at 2.16 Å, Mg at 4.34 Å and Ag at 6.07 Å beneath it as cut", "In, with Mg at 2.18 Å, In at 4.37 Å, Mg at 6.56 Å, In at 8.72 Å, Mg at 10.90 Å and Ag at 12.63 Å beneath it as cut"]}, "method": {"name": "r²SCAN on a slab", "program": "dft", "known_error": "In our r²SCAN tests, work functions were 0.2 eV too low on average and up to 0.7 (37 faces of 16 crystals), and five elements' mean surface energies within 21% of measurement; compounds' are untested."}, "notes": ["The surface stress is rough: in our test on one face of a metal, it went from 0.8 to 1.9 N/m with the mesh and the thickness.", "The cut breaks 38.3 Mg–In (3.17 Å) bonds per nm², for the two new faces together.", "The slab's two sides differ, so its energy and stress are their means, and any pair of numbers is in the order of the terminations.", "The slab is bare and stoichiometric. A learned potential (PET-OMat) chose its cut and starting positions, from which r²SCAN relaxed it, with its middle held. A reconstruction may have been missed, and no other thickness was tried."], "caution": "The crystal's structure or ground state is in some doubt; see the notes after the results.", "structure": {"cell": {"a": 3.231, "c": 20.891}, "sites": [["Mg", "1a", 0, 0, 0], ["Mg", "2g", 0, 0, 0.2094], ["Mg", "2g", 0, 0, 0.4173], ["Ag", "1d", 0.5, 0.5, 0.5], ["In", "2h", 0.5, 0.5, 0.1046], ["In", "2h", 0.5, 0.5, 0.313]], "relaxed_in": "r²SCAN", "starting_structure": "a guess, made by putting other elements into another crystal's structure, and relaxing or resizing it with learned potentials", "slab": {"atoms": 10, "thickness_A": 20.9, "surface_cell": {"a": 3.23, "b": 3.23, "gamma": 90.0}}}, "values": {"mean_surface_energy_J_per_m2": 0.78, "work_function_eV": [3.8, 4.28], "mean_tensile_surface_stress_averaged_over_directions_N_per_m": 0.6, "outer_atoms_move_out_from_slab_middle_A": [{"Mg": 0.05}, {"In": 0.01}]}, "ground_state": {"method": "r²SCAN", "program": "dft", "energy_above_hull_meV_per_atom": 10, "magnetic_order": "none"}, "notes_on_the_results": {"notes": ["Another cut of this face gives 0.77 J/m², as the mean of its two sides.", "Another cut of this face gives 0.78 J/m².", "The remaining notes are on the crystal's structure and ground state.", "Learned potentials relaxed some other structures of this formula and put them higher, and DFT didn't calculate them, so one may still be lower."]}, "run_times": {"this_property": ["The learned potential PET-OMat, first guess at the structure, which DFT may not use (10 atoms): 8 s on 4 vCPUs (Intel Xeon).", "The learned potential PET-OMat, screening and relaxations of candidate slabs, 3 runs (at most 112 atoms): from 30 s (1 face) to 3.4 min (15 faces) on 16 vCPUs, summing to 4.5 min.", "r²SCAN relaxation in a fixed cell, 6 runs (cell with vacuum, 4 steps): from 6 s (10 atoms, 144 k-points) to 2.4 min (50 atoms, 24 k-points) on 16 vCPUs, summing to 6.5 min.", "r²SCAN single point, 8 runs: from 12 s (10 atoms, 1,156 k-points) to 2.3 min (40 atoms, 51 k-points, cell with vacuum) on 16 vCPUs (Intel Xeon), summing to 10 min.", "r²SCAN single point, 2 runs (10 atoms, 289 k-points, cell with vacuum): 46 to 53 s each on 4 vCPUs (Intel Xeon).", "Together these used 5.7 vCPU-hours.", "These runs were for 6 cuts of its faces together."]}}